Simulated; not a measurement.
{"formula": "Zr2MoAl", "space_group": "P4/mmm", "property": "Bader charges", "method": {"name": "r²SCAN, with Bader's analysis of the density", "program": "our DFT code", "known_error": "In our tests on over 100 crystals, our DFT code's and VASP's mean charges of an element differed by 0.01 e in the median, and by about 0.3 e at most, in perchlorates, where our DFT code's match a calculation with all the electrons."}, "notes": ["A Bader charge is not an oxidation state: in a salt it's usually smaller, and in an alloy it also counts how the atoms share the space.", "Our own script averages the atoms' charges, and gives any maximum of the density on a bond between two like atoms of a non-metal or metalloid to those atoms.", "Electrons between the atoms, as in an electride, count as an atom's unless the density has a maximum there."], "values": {"mean_charges_e": {"Zr": 1.06, "Mo": -1.26, "Al": -0.87}, "mean_basin_volumes_Å3": {"Zr": 15.9, "Mo": 23.1, "Al": 21.4}}, "structure": {"cell": {"a": 3.443, "c": 6.442}, "sites": [["Zr", "2g", 0, 0, 0.2381], ["Mo", "1c", 0.5, 0.5, 0], ["Al", "1d", 0.5, 0.5, 0.5]], "relaxed_in": "r²SCAN", "starting_structure": "a calculated one from the Alexandria database"}, "ground_state": {"method": "r²SCAN", "program": "our DFT code", "energy_above_hull_meV_per_atom": 44, "magnetic_order": "none"}, "run_times": {"this_property": ["Our DFT code, r²SCAN single point with Bader charges (4 atoms, 2,744 k-points): 18 s on 4 vCPUs (AMD EPYC)."]}}